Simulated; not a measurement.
{"formula": "Ce3Ni4Si4", "space_group": "Immm", "property": "Bader charges", "method": {"name": "r²SCAN, with Bader's analysis of the density", "program": "our DFT code", "known_error": "In our tests on over 100 crystals, our DFT code's and VASP's mean charges of an element differed by 0.01 e in the median, and by about 0.3 e at most, in perchlorates, where our DFT code's match a calculation with all the electrons."}, "notes": ["Sites are numbered by element in the order of the structure's list, and are given only where an element's atoms differ by 0.05 e or more.", "A Bader charge is not an oxidation state: in a salt it's usually smaller, and in an alloy it also counts how the atoms share the space.", "Our own script averages the atoms' charges, and gives any maximum of the density on a bond between two like atoms of a non-metal or metalloid to those atoms.", "Electrons between the atoms, as in an electride, count as an atom's unless the density has a maximum there.", "The remaining notes are on the crystal's structure and ground state.", "r²SCAN leaves the 4f electron of trivalent Ce at the Fermi level, which can make an insulator a metal. A partly filled 4f shell has several states in r²SCAN, and a calculation can end in one that is up to 0.1 eV per atom above the lowest.", "r²SCAN can give a metal moments that are too large, or that the real one lacks, and can choose the wrong order."], "values": {"mean_charges_e": {"Ce": 1.5, "Ni": -0.68, "Si": -0.44}, "charges_of_unlike_sites_e": {"Ni1": -0.56, "Ni2": -0.79, "Si1": -0.7, "Si2": -0.19}, "mean_basin_volumes_Å3": {"Ce": 19.5, "Ni": 15.3, "Si": 17.3}}, "structure": {"cell": {"a": 4.024, "b": 4.04, "c": 23.23}, "sites": [["Ce", "2a", 0, 0, 0], ["Ce", "4j", 0.5, 0, 0.3499], ["Ni", "4i", 0, 0, 0.249], ["Ni", "4j", 0.5, 0, 0.0984], ["Si", "4i", 0, 0, 0.4484], ["Si", "4j", 0.5, 0, 0.1991]], "relaxed_in": "r²SCAN", "starting_structure": "a calculated one from the Materials Project"}, "ground_state": {"method": "r²SCAN", "program": "our DFT code", "energy_above_hull_meV_per_atom": 0, "magnetic_order": "antiferromagnetic"}, "run_times": {"this_property": ["Our DFT code, r²SCAN single point with Bader charges (11 atoms, 528 k-points, spin-polarised): 6.9 min on 16 vCPUs (Intel Xeon)."]}}